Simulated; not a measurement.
{"formula": "C16H28Cl2N4PdS2", "space_group": "P-1", "property": "effective masses", "method": {"name": "r²SCAN+rVV10 without spin–orbit coupling or phonons, as the bare bands' conductivity masses, averaged over each edge's carriers at 300 K", "program": "The DFT code and BoltzTraP2 26.3.1"}, "notes": ["A carrier's mass is the harmonic mean over directions.", "The distance to the next band is the least at one k-point, among the states within 0.1 eV of the edge.", "A density-of-states mass gives the effective density of states at 300 K, and can lie under the conductivity mass where a band isn't parabolic.", "Values are capped at 50 mₑ. A heavier mass is only rough, and the interpolation's noise can make it far too light.", "Coordinates of k are in the reciprocal axes of the conventional cell.", "The remaining notes are on the crystal's structure and ground state.", "In a crystal of molecules, the gap in r²SCAN+rVV10 was typically 35 to 45% narrower than by G₀W₀ in our tests."], "caution": "Some of these results are doubtful; see the notes after them.", "structure": {"cell": {"a": 7.792, "b": 7.681, "c": 9.7, "alpha": 95.68, "beta": 91.93, "gamma": 115.22}, "sites": [["N", "2i", 0.0893, 0.7857, 0.751], ["N", "2i", 0.2479, 0.7932, 0.9378], ["H", "2i", -0.0511, 0.0462, 0.394], ["H", "2i", 0.0973, 0.2998, 0.4269], ["H", "2i", 0.0383, 0.6782, 0.1505], ["H", "2i", 0.1418, 0.1547, 0.2903], ["H", "2i", 0.1743, 0.5422, 0.1405], ["H", "2i", 0.1953, 0.6279, 0.6094], ["H", "2i", 0.3389, 0.9789, 0.1218], ["H", "2i", 0.3373, 0.3555, 0.6537], ["H", "2i", 0.4008, 0.6368, 0.8542], ["H", "2i", 0.4261, 0.0865, 0.6786], ["H", "2i", 0.4569, 0.8271, 0.0882], ["H", "2i", 0.4749, 0.1569, 0.5121], ["H", "2i", 0.4315, 0.4963, 0.3937], ["H", "2i", 0.4652, 0.5598, 0.2231], ["Pd", "1a", 0, 0, 0], ["C", "2i", 0.0322, 0.1762, 0.3463], ["C", "2i", 0.1182, 0.8499, 0.8882], ["C", "2i", 0.1809, 0.6863, 0.1692], ["C", "2i", 0.2001, 0.6902, 0.7148], ["C", "2i", 0.2999, 0.6943, 0.8333], ["C", "2i", 0.3191, 0.8323, 0.0838], ["C", "2i", 0.4883, 0.3875, 0.6673], ["C", "2i", 0.5152, 0.2063, 0.6232], ["S", "2i", 0.2395, 0.7608, 0.3543], ["Cl", "2i", 0.2733, 0.2834, 0.9919]], "relaxed_in": "r²SCAN+rVV10", "starting_structure": "a measured one from the Crystallography Open Database"}, "values": {"electron_mass_mₑ": 1.3, "electron_masses_by_direction_mₑ": {"along [110]": 0.45, "at 9° from [1−1−1]": 42, "at 16° from [101]": "over 50"}, "electron_density_of_states_mass_mₑ": 4.7, "effective_density_of_conduction_states_at_300_K_per_cm3": 2.6e+20, "conduction_bottom_at": "zone-boundary point k = (0.5, −0.5, 0)", "distance_to_the_next_conduction_band_eV": 1.2, "hole_mass_mₑ": 11, "hole_masses_by_direction_mₑ": {"at 11° from the normal to the ac plane": 6.5, "at 10° from a": 9.2, "at 2° from the normal to the ab plane": "over 50"}, "hole_density_of_states_mass_mₑ": 8.8, "effective_density_of_valence_states_at_300_K_per_cm3": 6.5e+20, "valence_top_at": "zone-boundary point k = (0.5, −0.5, 0.5)", "distance_to_the_next_valence_band_eV": 0.0}, "ground_state": {"method": "r²SCAN+rVV10", "program": "dft", "energy_above_hull_meV_per_atom": 186, "magnetic_order": "none"}, "notes_on_the_results": {"notes": ["Electrons, whose edge lies at the zone-boundary point k = (0.5, −0.5, 0): 0.45 mₑ along [110], 42.0 at 9° from [1−1−1] and 110 at 16° from [101], with a harmonic mean of 1.33. Their density-of-states mass, with all bands and valleys, is 4.71 mₑ. At the edge's own wavevector, the next band lies 1.30 eV higher. Among the states within 0.1 eV of the edge, that vertical distance falls to about 1.20 eV.", "The valence band comes within 0.02 eV of its top at the zone-boundary point k = (0.5, −0.5, 0) too.", "Holes, whose edge lies at the zone-boundary point k = (0.5, −0.5, 0.5): 6.47 mₑ at 11° from the normal to the ac plane, 9.15 at 10° from a and 120 at 2° from the normal to the ab plane, with a harmonic mean of 11.0. Their band comes within 0.02 eV of that edge at the zone-boundary point k = (0.5, −0.5, 0), where the gap counts as direct. Their density-of-states mass, with all bands and valleys, is 8.77 mₑ. At the edge's own wavevector, the next band lies 0.11 eV lower. Among the states within 0.1 eV of the edge, that vertical distance falls to zero.", "The remaining notes are on the crystal's structure and ground state.", "Its volume ends 6% smaller than in the measured structure from which it began. The calculation leaves out thermal and zero-point expansion."], "on_the_method": {"known_error": "We have no test on crystals of molecules or on bands as narrow as its holes', whose masses depend strongly on the functional, and whose real carriers often hop as small polarons."}}, "run_times": {"this_property": ["r²SCAN+rVV10 single point with band energies, 5 runs (53 atoms, 18 k-points): from 14 s (bands at 61 k-points) to 40 s (bands at 320 k-points) on 16 vCPUs (AMD EPYC), summing to 2.5 min.", "BoltzTraP2, band interpolation and Boltzmann transport (53 atoms, 6 bands, 582 irreducible k-points): 8 s on 4 vCPUs (AMD EPYC).", "Together these used 41 vCPU-minutes."]}}